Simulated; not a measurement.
{"formula": "BaMg3Pd", "space_group": "Pm-3m", "property": "optical response and colour of a metal", "method": {"name": "r²SCAN", "program": "dft", "known_error": "In our tests on 21 metals, its reflectance near 633 nm missed the measured one by 4 percentage points in the median, but by 19 to 28 in copper, TiN and AuAl₂, and in an earlier test by 38 in VN."}, "notes": ["The spectrum is that of independent particles, without local fields or spin–orbit coupling. The free electrons' damping isn't calculated, but taken as 0.1 eV. The transitions between bands are smeared by 0.1 eV, and their lifetimes, which would smooth peaks and dips, are left out.", "A reflectance is a flat surface's at normal incidence, and the colour is that of its mirror reflection in daylight. They and ε are means over polarisations. The film is free-standing and has that mean ε, and the sunlight is AM1.5G. The sphere is far smaller than the wavelength, and a value for a range is a mean over photon energy.", "These are the figures of the magnetic order that is given, and can change much with that order. The plasma energy and colour can be far off if the moments are false.", "The lowest plasmon is taken as the first energy at which ε₁ rises through zero with an ε₂ under 2, or under 5 if that zero is sharp. The strongest peak of energy loss can lie far higher. Over 8 eV ε₁ often grazes zero, so the plasmon can be many eV wide, and another zero could have counted. Its energy hasn't been tested against measurement.", "The remaining notes are on the crystal's structure and ground state.", "r²SCAN can give a metal moments that are too large, or that the real one lacks, and can choose the wrong order."], "values": {"unscreened_plasma_energy_of_free_electrons_eV": 3.67, "lowest_plasmon_eV": 9.38, "interband_onset_eV": null, "reflectance_percent": {"450 nm": 47, "550 nm": 46, "633 nm": 43, "650 nm": 42}, "permittivity_at_633_nm": {"ε1": 3.0, "ε2": 13}, "interband_ε2": {"0.5 eV": 23, "0.75 eV": 18, "1 eV": 9.8, "1.25 eV": 11, "1.5 eV": 10, "2 eV": 13, "3 eV": 10, "5 eV": 2.7}, "colour_CIELAB": {"L*": 73, "a*": -3, "b*": -2, "C*": 3}, "sunlight_absorbed_by_an_opaque_piece_percent": 50, "daylight_through_a_10_nm_film_percent": 32, "absorption_of_a_small_sphere_in_water_um2_per_um3": {"400 to 700 nm": 20, "700 to 1350 nm": 11}, "mean_interband_ε2_from_800_to_2500_nm": 13}, "structure": {"cell": {"a": 5.17}, "sites": [["Ba", "1a", 0, 0, 0], ["Mg", "3c", 0, 0.5, 0.5], ["Pd", "1b", 0.5, 0.5, 0.5]], "relaxed_in": "r²SCAN", "starting_structure": "a calculated one from the Alexandria database"}, "ground_state": {"method": "r²SCAN", "program": "dft", "energy_above_hull_meV_per_atom": 30, "magnetic_order": "ferromagnetic"}, "notes_on_the_results": {"notes": ["The mean ε₁ first rises through zero at 1.37 eV, but with an ε₂ of 11 that is too damped to count as a plasmon. The lowest zero that is sharp, or has little loss, is the plasmon at 9.38 eV.", "Up to 8 eV, the mean ε₂ of the transitions between bands has a local peak of 14 at 2.3 eV. It is already over 1 at 0.3 eV, the lowest energy that is looked at, so no onset is given. A clear window, in which it stays under 1 just above the plasmon, is looked for only where the plasmon lies under 5 eV.", "The absorption of a small sphere of it in water has no strong, clear peak between 0.5 and 5 eV, but rises to 185 μm² per μm³ by 5 eV. The sphere's plasmon needs ε₁ near −3.5 and a small ε₂."]}, "run_times": {"this_property": ["r²SCAN single point with independent-particle optics (5 atoms, 686 k-points, 79 bands, k·p interpolation between the k-points, spin-polarised): 62 s on 4 vCPUs (AMD EPYC)."]}}